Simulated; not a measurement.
{"formula": "FeWO4", "space_group": "P2/c", "property": "the band gap in LAK, TASK, mTASK or HLE17, semilocal stand-ins for a hybrid", "method": {"name": "a meta-GGA made for gaps, starting from the crystal as relaxed in r²SCAN+U (U = 2.5 eV on Fe and 3 eV on W)", "program": "VASP 6.6.1", "settings": {"functional": "mTASK"}, "run_in": "mTASK", "in_general": "Each meta-GGA is self-consistent on the ground state's structure and magnetic order, without spin–orbit coupling. Against measured gaps, our mean signed errors for s–p semiconductors and for insulators over 4.5 eV were: TASK +0.1 and −0.5 eV, mTASK +0.4 and +0.5, LAK −0.2 and −2.4, HLE17 −0.3 and −1.7, and r²SCAN −0.6 and −2.5. All were low for oxides with empty d shells, and TASK averaged −0.7 in oxides and fluorides. VASP gives the levels, and our own scripts find the band edges. Any check in GPAW calls Libxc through a wrapper of our own for LAK and HLE17, and makes some of its PAW files afresh."}, "structure": {"cell": {"a": 4.763, "b": 5.686, "c": 4.995, "beta": 90.16}, "sites": [["Fe", "2e", 0, 0.1719, 0.25], ["W", "2f", 0.5, 0.68, 0.25], ["O", "4g", 0.2456, 0.1247, 0.6069], ["O", "4g", 0.2888, 0.3911, 0.0652]], "relaxed_in": "r²SCAN+U (U = 2.5 eV on Fe and 3 eV on W)", "starting_structure": "a measured one from the Crystallography Open Database"}, "values": {"band_gap_in_mTASK_in_eV": 0.66, "excess_of_the_least_direct_gap_over_the_band_gap_in_mTASK_in_eV": 0.04}, "notes_on_the_results": {"notes": ["Band gap in mTASK, by VASP, on the structure and in the magnetic order that r²SCAN+U gave: 0.66 eV, indirect. The least direct gap is 0.70 eV. That is in the zone of the magnetic cell, which is twice as large as the crystal's primitive cell and folds its bands. It has no U, but was started by a run in r²SCAN with one, in the ground state's filling of the d orbitals, and kept that filling.", "Band gap in r²SCAN+U itself, by our DFT code in the ground state: 1.82 eV, indirect.", "Moments within atomic spheres in mTASK: Fe 3.54 μB (r²SCAN+U has 3.45)."]}, "run_times": {"this_calculation": ["VASP, mTASK ground state and band-edge search, including its r²SCAN+U start (24 atoms, 36 k-points, spin-polarised): 66 min on 16 vCPUs (AMD EPYC)."]}}